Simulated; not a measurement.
{"formula": "CdTeF6", "space_group": "R-3", "property": "refractive index and optical absorption", "method": {"name": "r²SCAN by independent particles, moved to HSE06's gap, without excitons, local fields, phonons or spin–orbit coupling", "program": "dft", "known_error": "In our tests on 54 crystals with direct gaps over 1.2 eV, it missed the refractive index measured below the gap by 3% on average, while Abbe numbers were about a quarter too high, and absorption near the edge was often only half the measured."}, "notes": ["The onsets rest on HSE06's gap, which is too narrow in such halides, and leave out excitons, which lower a real edge and so take back part of that error. In our tests on five, that gap lay from 1.5 eV under the measured edge of absorption to 0.3 above it.", "Coordinates of k are in the reciprocal axes of the conventional cell.", "The remaining notes are on the crystal's structure and ground state.", "The gap of a halide in r²SCAN is typically 25 to 35% too narrow, by our tests."], "caution": "Some of these results are doubtful; see the notes after them.", "values": {"refractive_index_at_long_wavelengths": 1.67, "electronic_permittivity": 2.79, "refractive_index_at_589_nm": 1.71, "refractive_index_at_589_nm_by_polarisation": {"across c": 1.7, "along c": 1.72}, "birefringence_at_long_wavelengths": 0.018, "birefringence_at_589_nm": 0.019, "abbe_number": 25, "onset_of_direct_absorption_at_1_per_μm_eV": 5.02, "onset_above_band_gap_eV": 0.47, "onset_of_direct_absorption_at_10_per_μm_eV": 5.05, "direct_absorption_at_589_nm_per_μm": 0, "efficiency_of_an_ideal_solar_cell_0.5_μm_thick_by_direct_absorption_percent": 0.0}, "structure": {"cell": {"a": 5.421, "c": 15.376}, "sites": [["Cd", "3a", 0, 0, 0], ["Te", "3b", 0, 0, 0.5], ["F", "18f", 0.0121, 0.3694, 0.2462]], "relaxed_in": "r²SCAN", "starting_structure": "a calculated one, made by putting other elements into a structure from the Materials Project or the Crystallography Open Database and relaxing it with the learned potential PET-OMat"}, "ground_state": {"method": "r²SCAN", "program": "dft", "energy_above_hull_meV_per_atom": 107, "magnetic_order": "none"}, "notes_on_the_results": {"notes": ["Every transition is moved up by 0.92 eV, which makes the least direct gap 5.02 eV, as in HSE06. The band gap in HSE06 is 4.55 eV, and without phonons nothing is absorbed between the two.", "The transition across r²SCAN's least direct gap, at the zone-boundary point k = (0, 0, 1.5), is allowed: its Kane energy 2|p|²/m is 2.45 eV, as a mean over polarisations (0.00 across c and 7.3 along c).", "Up to 12 eV, the mean ε₂, smoothed by 0.1 eV, has peaks of 4.4 at 5.3 eV, 3.2 at 6.1 eV and 3.3 at 9.4 eV.", "Spin–orbit coupling, which is left out, narrows the least direct gap by 0.07 eV, and may move the onsets by as much."]}, "run_times": {"this_property": ["HSE06 single point with band energies (8 atoms, 50 k-points, bands at 4 k-points): 7 s on 16 vCPUs (AMD EPYC).", "r²SCAN single point with independent-particle optics (8 atoms, 5×5×5 k-mesh, 67 bands, k·p interpolation between the k-points): 35 s on 4 vCPUs (Intel Xeon).", "r²SCAN single point with independent-particle optics (8 atoms, 5×5×5 k-mesh, 1 k-point for the optics, 16 empty bands): 10 s on 4 vCPUs (Intel Xeon).", "Together these used 4.9 vCPU-minutes."]}}